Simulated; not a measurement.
{"material": "amorphous Al₀.₆Ta₀.₄O₁.₉ on monolayer WSe₂", "family": "amorphous insulators on monolayer channels", "design": {"channel": "WSe2", "host": "Al", "guest": "Ta", "share": 0.4, "nitrogen": 0}, "what": "one periodic stack of amorphous Al₀.₆Ta₀.₄O₁.₉ and monolayer WSe₂, with two interfaces", "formula": "Al26Ta18W12H8O88Se24", "method": "A stack is periodic, with one perfect trigonal prismatic sheet of 12 formula units between the two faces of a film of the insulator. The film was melted and quenched alone by the learned potential PET-MAD, with every mass set to 25 u, and four hydrogens on each face, which extra anions balance (two H₂O in an oxide). Restraints kept it within 21 Å, the anions apart, and each hydrogen on an anion near its face. That potential, with D3's dispersion, laid the sheet on the film and set the stack's height. Then r²SCAN+rVV10 relaxed its atoms for up to about eight steps at Γ, and r²SCAN at one other k-point lined up the sheet and the film's middle by the potentials at their atoms. The insulator's edges are medians over 6 cells of the glass alone, which PET-MAD quenched and r²SCAN relaxed. They are from PBE0 with 1/ε∞ of exact exchange, in one snapshot of PET-MAD's zero-point and 300 K vibrations. The sheet is cut from the 2H crystal, as r²SCAN+rVV10 relaxes that. Its edges are the free sheet's in HSE06, each moved as spin–orbit coupling moves r²SCAN's. The code is our DFT code, but for the crystal, the spin–orbit shifts and the glass's ε∞, which are VASP's.", "check_against_measurements": {"summary": "This method failed its check, against 20 barriers for holes by photoemission on MoS₂ and WS₂ of one or more layers. A change of insulator was 1.31 eV off (root mean square), where 0.5 was allowed and predicting no change gives 1.28. The values were 1.0 eV off, and the worst, one each of TiO₂ and ZnO, 2.5 eV. Three changes of channel on silica were 0.95 eV off, against 0.57. Six conduction edges by internal photoemission were from 0.4 eV too low to 1.4 eV too high. These figures are from before hydrogen was tethered to the anions in the melt. The channel's gap, which the barrier for electrons subtracts, is unchecked, as are the density, the permittivity and the bonds.", "properties": {}}, "caveats": ["The barriers rest on the dipoles of the film's faces, which the potential and the assumed amount of hydrogen set, and the standard errors leave that out. The potential feels no long-range field, and nothing keeps a film unpolarised. So a stack's barriers are for the film's middle, between faces whose own can differ by 2 eV. An insulator that is grown on a sheet may meet it quite differently, and its screening of the sheet's gap isn't included.", "A stack has a gap if r²SCAN gives it over 0.3 eV at its one k-point. The others are averaged in, and the mean is unsound if they are the majority.", "By our own rule, a cell is partly crystallised if its cations' strongest Bragg peak is over half a perfect crystal's. Glassy ones have 0.15 to 0.4 of it, and some lie between.", "The hybrid's gaps of these glasses can miss those of real films by about 2 eV either way. Silica's is 9.9 eV against a measured 8.9 (Afanas'ev and Stesmans, 2000).", "The quick quench leaves defects in some films, such as molecules of water, or silicon with under four anions."], "this_stack": {"electron_barrier_ev": 1.346, "hole_barrier_ev": 3.38, "r2scan_gap_at_one_k_point_ev": 2.286}, "mean_of_all_stacks": {"electron_barrier_ev": 0.874, "hole_barrier_ev": 3.851, "percent_with_a_gap": 100.0}, "partly_crystallised": false, "strongest_bragg_peak_of_the_cations": 0.228, "closest_pair_across_without_hydrogen": {"atoms": "Se–O", "angstrom": 2.89}, "hydrogens_on_no_anion": 0, "oxygens_with_two_or_more_hydrogens": 0, "quench_ps": 14.1, "structure_from_learned_potential": {"lattice_angstrom": [[11.424, 0.0, 0.0], [-5.712, 9.894, 0.0], [0.0, 0.0, 26.413]], "sites_fractional": [["W", 0.1756, 0.6658, 0.0487], ["Se", 0.8412, 0.332, 0.9855], ["Se", 0.845, 0.3348, 0.111], ["W", 0.3423, 0.0005, 0.0496], ["Se", 0.0093, 0.6673, 0.9858], ["Se", 0.0097, 0.6668, 0.1117], ["W", 0.1755, 0.1668, 0.049], ["Se", 0.8406, 0.8318, 0.987], ["Se", 0.8427, 0.8326, 0.1129], ["W", 0.3411, 0.4985, 0.0495], ["Se", 0.008, 0.1642, 0.9857], ["Se", 0.0095, 0.1674, 0.1117], ["W", 0.5084, 0.8315, 0.05], ["Se", 0.1766, 0.5, 0.9854], ["Se", 0.174, 0.4989, 0.1115], ["W", 0.5083, 0.3329, 0.0499], ["Se", 0.1753, 0.9994, 0.9862], ["Se", 0.1751, 0.0004, 0.1119], ["W", 0.6754, 0.6659, 0.0502], ["Se", 0.3427, 0.3329, 0.9863], ["Se", 0.3412, 0.3324, 0.1127], ["W", 0.8428, 0.9986, 0.0497], ["Se", 0.5091, 0.665, 0.9874], ["Se", 0.5074, 0.6647, 0.113], ["W", 0.6762, 0.1674, 0.0495], ["Se", 0.3434, 0.8342, 0.9867], ["Se", 0.3414, 0.8322, 0.112], ["W", 0.8431, 0.5, 0.0488], ["Se", 0.5089, 0.1668, 0.987], ["Se", 0.5095, 0.1665, 0.1128], ["W", 0.0083, 0.8332, 0.0491], ["Se", 0.6749, 0.4996, 0.9868], ["Se", 0.6766, 0.4989, 0.1126], ["W", 0.0097, 0.3332, 0.048], ["Se", 0.6756, 0.9988, 0.9876], ["Se", 0.6755, 0.9999, 0.1121], ["O", 0.8933, 0.8529, 0.5672], ["O", 0.2729, 0.8727, 0.5809], ["Ta", 0.2283, 0.535, 0.7943], ["O", 0.7693, 0.9969, 0.3385], ["Al", 0.522, 0.3071, 0.4435], ["O", 0.0672, 0.3856, 0.532], ["O", 0.5581, 0.502, 0.708], ["O", 0.5959, 0.9234, 0.8038], ["O", 0.108, 0.7647, 0.7432], ["O", 0.0264, 0.4796, 0.2688], ["O", 0.5942, 0.2014, 0.444], ["O", 0.9758, 0.0569, 0.2654], ["O", 0.1619, 0.0453, 0.5754], ["O", 0.7554, 0.4491, 0.76], ["Al", 0.3988, 0.4599, 0.4759], ["Al", 0.4918, 0.4194, 0.5618], ["O", 0.3381, 0.4353, 0.5389], ["O", 0.9441, 0.8481, 0.8817], ["O", 0.8578, 0.62, 0.5848], ["O", 0.7044, 0.0251, 0.7057], ["O", 0.3252, 0.6687, 0.5521], ["O", 0.5181, 0.6276, 0.4656], ["O", 0.8141, 0.0908, 0.6063], ["O", 0.3783, 0.9576, 0.8372], ["O", 0.7066, 0.9956, 0.2361], ["O", 0.5204, 0.7325, 0.7456], ["O", 0.1674, 0.6367, 0.4649], ["O", 0.0832, 0.7735, 0.5217], ["Ta", 0.5004, 0.7298, 0.5899], ["O", 0.2222, 0.0425, 0.2995], ["Al", 0.1306, 0.1299, 0.294], ["Ta", 0.8792, 0.7933, 0.8209], ["O", 0.5911, 0.4694, 0.4063], ["Ta", 0.688, 0.6879, 0.4351], ["Al", 0.7672, 0.6871, 0.5525], ["O", 0.9825, 0.2624, 0.6963], ["O", 0.3755, 0.5437, 0.6303], ["Ta", 0.2511, 0.7781, 0.5161], ["O", 0.1099, 0.3809, 0.4264], ["Al", 0.6465, 0.8823, 0.385], ["O", 0.5103, 0.8092, 0.8807], ["O", 0.8841, 0.4193, 0.4779], ["Al", 0.5245, 0.2256, 0.6173], ["O", 0.6071, 0.5207, 0.3002], ["O", 0.2417, 0.9042, 0.2205], ["O", 0.2336, 0.0013, 0.7542], ["O", 0.1486, 0.2767, 0.6123], ["Al", 0.6545, 0.1195, 0.253], ["Al", 0.2232, 0.1768, 0.6193], ["Ta", 0.4721, 0.4732, 0.3538], ["O", 0.3615, 0.9176, 0.4737], ["O", 0.2838, 0.5566, 0.2316], ["Al", 0.0974, 0.4365, 0.6951], ["Al", 0.4135, 0.9555, 0.6204], ["O", 0.9098, 0.5338, 0.6745], ["Al", 0.0422, 0.61, 0.3095], ["O", 0.125, 0.5006, 0.6345], ["O", 0.3934, 0.5832, 0.8222], ["O", 0.9283, 0.9703, 0.6845], ["O", 0.4157, 0.2977, 0.3364], ["O", 0.0031, 0.2837, 0.2248], ["Ta", 0.8664, 0.0905, 0.672], ["O", 0.7423, 0.8701, 0.4345], ["Al", 0.6822, 0.0553, 0.5636], ["Al", 0.8087, 0.9581, 0.278], ["O", 0.607, 0.7353, 0.652], ["O", 0.0537, 0.5034, 0.7495], ["O", 0.9901, 0.9505, 0.7817], ["Al", 0.3415, 0.1271, 0.7105], ["Al", 0.8822, 0.3304, 0.2459], ["O", 0.5753, 0.6981, 0.3657], ["Ta", 0.1976, 0.4416, 0.5825], ["Ta", 0.0287, 0.4834, 0.4329], ["O", 0.1101, 0.3866, 0.8348], ["O", 0.4565, 0.8328, 0.6349], ["O", 0.6955, 0.7377, 0.8251], ["Ta", 0.7792, 0.6677, 0.3106], ["O", 0.3991, 0.2801, 0.6071], ["O", 0.731, 0.2568, 0.2119], ["Ta", 0.2827, 0.8705, 0.7786], ["O", 0.2175, 0.2795, 0.2564], ["O", 0.234, 0.6966, 0.8104], ["Al", 0.179, 0.325, 0.38], ["Ta", 0.0571, 0.862, 0.5803], ["O", 0.8198, 0.7091, 0.3775], ["O", 0.0596, 0.8378, 0.6513], ["Al", 0.5489, 0.7459, 0.8196], ["Al", 0.304, 0.1343, 0.3639], ["O", 0.4087, 0.081, 0.6581], ["Al", 0.7107, 0.1443, 0.444], ["O", 0.4875, 0.0149, 0.2695], ["O", 0.7655, 0.153, 0.5088], ["Al", 0.8938, 0.3206, 0.5264], ["O", 0.5579, 0.094, 0.588], ["O", 0.3376, 0.396, 0.4152], ["Ta", 0.1696, 0.4058, 0.2725], ["O", 0.1933, 0.1092, 0.6818], ["O", 0.6279, 0.3793, 0.5764], ["O", 0.2074, 0.7502, 0.3058], ["Al", 0.5673, 0.9061, 0.7385], ["O", 0.2677, 0.4967, 0.7257], ["O", 0.5924, 0.6085, 0.5686], ["Ta", 0.9294, 0.5828, 0.7426], ["Al", 0.8667, 0.1835, 0.3467], ["O", 0.4119, 0.9014, 0.7316], ["O", 0.3702, 0.1583, 0.4255], ["O", 0.2924, 0.4612, 0.3315], ["Al", 0.4433, 0.0371, 0.4228], ["O", 0.8821, 0.7266, 0.7361], ["O", 0.4892, 0.3759, 0.4963], ["O", 0.608, 0.8805, 0.5508], ["O", 0.4624, 0.2483, 0.7464], ["O", 0.7707, 0.7944, 0.2704], ["O", 0.7863, 0.2194, 0.2977], ["O", 0.8487, 0.2309, 0.4057], ["O", 0.5844, 0.9882, 0.4116], ["O", 0.9177, 0.6431, 0.2863], ["O", 0.1593, 0.1631, 0.3617], ["O", 0.9315, 0.6468, 0.8214], ["O", 0.6492, 0.3321, 0.6654], ["O", 0.7777, 0.6645, 0.4881], ["O", 0.0424, 0.2884, 0.3303], ["Al", 0.5306, 0.9673, 0.8565], ["O", 0.0049, 0.5441, 0.3707], ["O", 0.3595, 0.0013, 0.361], ["Ta", 0.0464, 0.9103, 0.7166], ["O", 0.6351, 0.111, 0.8895], ["Ta", 0.3064, 0.9333, 0.2894], ["O", 0.8516, 0.3477, 0.5867], ["Ta", 0.7948, 0.4538, 0.6163], ["Al", 0.6065, 0.3801, 0.7247], ["Ta", 0.478, 0.5996, 0.6924], ["H", 0.7018, 0.9754, 0.2002], ["H", 0.2797, 0.6378, 0.2264], ["H", 0.153, 0.879, 0.2083], ["H", 0.9869, 0.1905, 0.2282], ["H", 0.9639, 0.6305, 0.8527], ["H", 0.473, 0.758, 0.9112], ["H", 0.1311, 0.3381, 0.8595], ["H", 0.6357, 0.1922, 0.8801]]}, "structure_after_r2scan": {"lattice_angstrom": [[11.424, 0.0, 0.0], [-5.712, 9.894, 0.0], [0.0, 0.0, 26.413]], "sites_fractional": [["W", 0.1626, 0.6389, 0.0486], ["Se", 0.8285, 0.3052, 0.985], ["Se", 0.8328, 0.307, 0.111], ["W", 0.3299, 0.9729, 0.0496], ["Se", 0.9959, 0.6395, 0.9852], ["Se", 0.9964, 0.6387, 0.1121], ["W", 0.1628, 0.1394, 0.0488], ["Se", 0.8276, 0.8042, 0.9861], ["Se", 0.8299, 0.8054, 0.113], ["W", 0.3294, 0.4719, 0.0492], ["Se", 0.9957, 0.1369, 0.9851], ["Se", 0.9965, 0.1399, 0.1119], ["W", 0.4955, 0.8045, 0.0495], ["Se", 0.1641, 0.4728, 0.9851], ["Se", 0.1612, 0.4713, 0.1115], ["W", 0.4958, 0.3053, 0.0499], ["Se", 0.1629, 0.9721, 0.9858], ["Se", 0.1616, 0.9726, 0.1117], ["W", 0.6629, 0.6389, 0.0499], ["Se", 0.3302, 0.3057, 0.986], ["Se", 0.3286, 0.3054, 0.1128], ["W", 0.8303, 0.9714, 0.0493], ["Se", 0.4966, 0.6383, 0.9864], ["Se", 0.4954, 0.638, 0.113], ["W", 0.6631, 0.1403, 0.0492], ["Se", 0.33, 0.8067, 0.9861], ["Se", 0.3285, 0.8044, 0.1124], ["W", 0.8302, 0.4724, 0.0486], ["Se", 0.4957, 0.1397, 0.9865], ["Se", 0.4966, 0.139, 0.1132], ["W", 0.995, 0.8051, 0.0488], ["Se", 0.662, 0.4721, 0.9863], ["Se", 0.6641, 0.4718, 0.1128], ["W", 0.9964, 0.3051, 0.0477], ["Se", 0.6633, 0.9724, 0.9869], ["Se", 0.663, 0.9724, 0.1119], ["O", 0.8979, 0.8598, 0.5681], ["O", 0.2749, 0.8774, 0.581], ["Ta", 0.2303, 0.5401, 0.7941], ["O", 0.7752, 0.006, 0.34], ["Al", 0.5248, 0.3152, 0.4436], ["O", 0.069, 0.3921, 0.5317], ["O", 0.5567, 0.5051, 0.7083], ["O", 0.5971, 0.9281, 0.8033], ["O", 0.1084, 0.7734, 0.7455], ["O", 0.0335, 0.4871, 0.2696], ["O", 0.5983, 0.2105, 0.4443], ["O", 0.9791, 0.0624, 0.2672], ["O", 0.1659, 0.0533, 0.5754], ["O", 0.7577, 0.4579, 0.7603], ["Al", 0.4019, 0.4674, 0.4761], ["Al", 0.4956, 0.4268, 0.5619], ["O", 0.3422, 0.4444, 0.5392], ["O", 0.9429, 0.86, 0.8812], ["O", 0.8622, 0.6266, 0.5852], ["O", 0.7079, 0.0304, 0.7057], ["O", 0.3263, 0.6742, 0.5525], ["O", 0.522, 0.6353, 0.467], ["O", 0.8166, 0.0961, 0.6057], ["O", 0.3821, 0.9661, 0.8375], ["O", 0.7128, 0.0076, 0.2369], ["O", 0.519, 0.738, 0.7446], ["O", 0.168, 0.6405, 0.4656], ["O", 0.0857, 0.7804, 0.5212], ["Ta", 0.5031, 0.7355, 0.5898], ["O", 0.2285, 0.0504, 0.3002], ["Al", 0.1349, 0.1351, 0.2942], ["Ta", 0.8801, 0.8, 0.8209], ["O", 0.5946, 0.4774, 0.4073], ["Ta", 0.6911, 0.6955, 0.4354], ["Al", 0.7721, 0.6941, 0.553], ["O", 0.984, 0.2711, 0.6954], ["O", 0.3766, 0.5502, 0.6298], ["Ta", 0.253, 0.7836, 0.5154], ["O", 0.1164, 0.3875, 0.4273], ["Al", 0.6502, 0.8905, 0.3856], ["O", 0.5069, 0.8107, 0.8794], ["O", 0.8863, 0.4268, 0.4786], ["Al", 0.5275, 0.2321, 0.6167], ["O", 0.614, 0.5285, 0.3019], ["O", 0.2407, 0.9062, 0.2234], ["O", 0.2368, 0.0085, 0.7529], ["O", 0.1511, 0.2844, 0.6119], ["Al", 0.6591, 0.1309, 0.2535], ["Al", 0.2262, 0.1852, 0.619], ["Ta", 0.4761, 0.4796, 0.3537], ["O", 0.365, 0.9244, 0.4739], ["O", 0.2904, 0.5598, 0.2309], ["Al", 0.0996, 0.4452, 0.6949], ["Al", 0.4159, 0.9612, 0.6203], ["O", 0.9121, 0.5391, 0.6746], ["Al", 0.0505, 0.6182, 0.3101], ["O", 0.1277, 0.5092, 0.634], ["O", 0.3958, 0.5858, 0.8208], ["O", 0.9346, 0.9805, 0.6832], ["O", 0.4219, 0.3044, 0.3367], ["O", 0.0069, 0.2911, 0.2249], ["Ta", 0.8693, 0.0981, 0.6716], ["O", 0.7456, 0.8778, 0.4354], ["Al", 0.6848, 0.0606, 0.563], ["Al", 0.8116, 0.9659, 0.2787], ["O", 0.6078, 0.739, 0.6518], ["O", 0.0583, 0.5141, 0.7487], ["O", 0.9914, 0.9554, 0.7806], ["Al", 0.345, 0.1341, 0.71], ["Al", 0.8875, 0.3404, 0.2464], ["O", 0.5771, 0.7071, 0.3672], ["Ta", 0.1999, 0.4497, 0.5822], ["Ta", 0.0301, 0.4853, 0.433], ["O", 0.1095, 0.396, 0.8352], ["O", 0.4598, 0.8388, 0.6348], ["O", 0.6962, 0.7429, 0.8234], ["Ta", 0.7863, 0.6762, 0.3102], ["O", 0.4024, 0.2879, 0.607], ["O", 0.7351, 0.2711, 0.2138], ["Ta", 0.2868, 0.879, 0.7793], ["O", 0.2209, 0.284, 0.2565], ["O", 0.2429, 0.705, 0.8092], ["Al", 0.1844, 0.333, 0.3797], ["Ta", 0.0628, 0.8697, 0.5804], ["O", 0.8209, 0.7162, 0.3774], ["O", 0.0662, 0.8452, 0.6515], ["Al", 0.5486, 0.7503, 0.819], ["Al", 0.3083, 0.1407, 0.3638], ["O", 0.411, 0.0878, 0.6572], ["Al", 0.7149, 0.1541, 0.4438], ["O", 0.4936, 0.0227, 0.2711], ["O", 0.7678, 0.1602, 0.5087], ["Al", 0.8956, 0.3274, 0.5267], ["O", 0.5607, 0.0992, 0.5876], ["O", 0.343, 0.4038, 0.4153], ["Ta", 0.1738, 0.4113, 0.2717], ["O", 0.198, 0.1193, 0.6814], ["O", 0.6313, 0.385, 0.576], ["O", 0.2163, 0.7568, 0.3082], ["Al", 0.5685, 0.9124, 0.7381], ["O", 0.2691, 0.502, 0.7247], ["O", 0.5974, 0.6144, 0.5693], ["Ta", 0.9313, 0.5915, 0.7425], ["Al", 0.8734, 0.1928, 0.3472], ["O", 0.4137, 0.9096, 0.7312], ["O", 0.3735, 0.1655, 0.4261], ["O", 0.2981, 0.4671, 0.3313], ["Al", 0.4471, 0.0456, 0.4233], ["O", 0.884, 0.733, 0.7336], ["O", 0.4909, 0.3819, 0.4967], ["O", 0.6085, 0.8858, 0.5501], ["O", 0.4675, 0.2516, 0.7463], ["O", 0.7723, 0.8016, 0.2712], ["O", 0.7936, 0.2275, 0.2981], ["O", 0.8548, 0.2435, 0.4061], ["O", 0.5898, 0.9976, 0.4122], ["O", 0.9257, 0.6513, 0.2875], ["O", 0.1655, 0.1716, 0.3618], ["O", 0.931, 0.6536, 0.8221], ["O", 0.6513, 0.3396, 0.6651], ["O", 0.7812, 0.6723, 0.4885], ["O", 0.0488, 0.2978, 0.3309], ["Al", 0.5336, 0.9722, 0.8565], ["O", 0.0105, 0.5496, 0.3712], ["O", 0.3641, 0.0092, 0.3618], ["Ta", 0.0507, 0.9193, 0.7164], ["O", 0.643, 0.1139, 0.8891], ["Ta", 0.3116, 0.9393, 0.2901], ["O", 0.8548, 0.3527, 0.5875], ["Ta", 0.798, 0.4599, 0.6162], ["Al", 0.6095, 0.3864, 0.7249], ["Ta", 0.4775, 0.6035, 0.6926], ["H", 0.6938, 0.9723, 0.2025], ["H", 0.2971, 0.6454, 0.2235], ["H", 0.179, 0.9165, 0.2017], ["H", 0.9895, 0.1978, 0.2262], ["H", 0.9513, 0.6257, 0.8537], ["H", 0.4568, 0.7555, 0.9077], ["H", 0.1245, 0.3493, 0.8625], ["H", 0.6413, 0.1958, 0.8832]]}, "definitions": "The barrier for holes is the channel's valence edge less the insulator's, and that for electrons is the insulator's conduction edge less the channel's. By our own rule, the glass's valence edge passes over one filled level for every 20 anions, which in oxides usually puts it 0.2 to 0.7 eV under the highest, and with nitrogen can put it further. Its conduction edge passes over up to as many empty levels that are spread over fewer than ten atoms.", "run_times": ["r²SCAN and HSE06 on the channel in our DFT code, 2 runs (3 to 12 atoms): 24 to 45 s each on 16 vCPUs (AMD EPYC, Intel Xeon).", "melt, quench and vibrations of the glass with PET-MAD, 6 runs (110 atoms): 2,132 to 2,252 s each on 4 vCPUs (AMD EPYC).", "r²SCAN relaxation of the glass in our DFT code, 6 runs (110 atoms): 205 to 323 s each on 16 vCPUs (AMD EPYC, Intel Xeon).", "levels of the glass in our DFT code, once with HSE06 and twice with dielectric-dependent PBE0, 6 runs (110 atoms): 183 to 778 s each on 16 vCPUs (AMD EPYC, Intel Xeon).", "melt and quench of the film with PET-MAD, 16 runs (140 atoms): 968 to 2,696 s each on 4 vCPUs (AMD EPYC, Intel Xeon).", "relaxation of the sheet on the film with PET-MAD and D3, 16 runs (176 atoms): 265 to 704 s each on 4 vCPUs (AMD EPYC, Intel Xeon).", "r²SCAN+rVV10 relaxation of the stack in our DFT code, 16 runs (176 atoms): 73 to 151 s each on 16 vCPUs (AMD EPYC, Intel Xeon)."]}